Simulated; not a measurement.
{"formula": "La5CoPb3", "space_group": "P6_3/mcm", "property": "magnetic moments under pressure", "method": {"name": "r²SCAN, from cells of slightly less and more volume with the shape and atoms relaxed, at 0 K", "program": "dft", "known_error": "In our tests of r²SCAN on three strongly magnetic metals, the net moment's fall with pressure was within 12% of the measured one in two of them, but three times too small in YFe₂, and in 29 crystals whose d ln m/d ln V was 1 or more, another meta-GGA found no magnetic order in half, and typically differed by a factor of two in the rest."}, "notes": ["The values leave out spin–orbit coupling.", "The remaining notes are on the crystal's structure and ground state.", "r²SCAN puts the magnetic metals Cr, Fe and Co too low in energy beside many of their compounds, so one that has been made can seem unstable, most of all where that element is among its competing phases.", "r²SCAN can give a metal moments that are too large, or that the real one lacks, and can choose the wrong order."], "caution": "Some of these results are doubtful; see the notes after them.", "values": {"log_moment_slope_with_log_volume": 2.29, "hydrostatic_bulk_modulus_GPa": 47.9}, "structure": {"cell": {"a": 9.647, "c": 7.188}, "sites": [["La", "4d", "1/3", "2/3", 0], ["La", "6g", 0.2336, 0, 0.25], ["Co", "2b", 0, 0, 0], ["Pb", "6g", 0.5955, 0, 0.25]], "relaxed_in": "r²SCAN", "starting_structure": "a calculated one from the Materials Project"}, "ground_state": {"method": "r²SCAN", "program": "dft", "energy_above_hull_meV_per_atom": 81, "magnetic_order": "ferrimagnetic"}, "notes_on_the_results": {"notes": ["With 2% less and more volume (steps of 0.02 in ln V), and the shape and atoms relaxed, in the same magnetic order, the pressure changes by +1.00 and −0.92 GPa, which is a bulk modulus of 47.9 GPa. Each 1% of volume changes a by 0.23% and c by 0.54%.", "The integral of the spin density's size, which is 0.32 μB per atom, changes by −4.62% when squeezed and by +4.55% when stretched, so d ln m/d ln V is 2.29. The net moment changes by +0.010 and −0.011 μB per formula unit.", "Its elastic constants didn't settle whether the structure is mechanically stable, and these results are for it with its symmetry kept."]}, "run_times": {"this_property": ["r²SCAN relaxation in a fixed cell, 5 runs (18 atoms, 175 k-points, spin-polarised): from 47 s (1 step) to 83 s (2 steps) on 16 vCPUs (AMD EPYC), summing to 5.7 min."]}}